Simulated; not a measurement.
{"formula": "TaIrS4", "space_group": "Pmn2_1", "property": "Mössbauer parameters", "of": {"nucleus": "193Ir"}, "method": {"name": "r²SCAN+rVV10", "program": "dft", "known_error": "These runs use's own PAW data, which differ from the ground state's."}, "notes": ["Spin–orbit coupling is left out, which can move the gradients at and beside Ir and Ta. In our tests it moved some heavy elements' by next to nothing, and Bi's in Bi₂Se₃ by over half."], "caution": "The crystal's structure or ground state is in some doubt; see the notes after the results.", "values": {"sites": {"Ir1": {"isomer_shift_mm_per_s": -0.34, "quadrupole_splitting_mm_per_s": 1.47, "Vzz_1e21_V_per_m2": 8.98, "asymmetry": 0.62, "Vzz_axis": "towards a neighbouring S"}, "Ir2": {"isomer_shift_mm_per_s": -0.34, "quadrupole_splitting_mm_per_s": 1.61, "Vzz_1e21_V_per_m2": 9.89, "asymmetry": 0.6, "Vzz_axis": "towards a neighbouring S"}}, "mean_isomer_shift_mm_per_s": -0.34}, "structure": {"cell": {"a": 3.469, "b": 11.284, "c": 11.86}, "sites": [["Ir", "2a", 0, 0.035, 0], ["Ir", "2a", 0, 0.241, 0.4965], ["Ta", "2a", 0, 0.551, 1.0031], ["Ta", "2a", 0, 0.7567, 0.4957], ["S", "2a", 0, 0.0581, 0.3953], ["S", "2a", 0, 0.1886, 0.8607], ["S", "2a", 0, 0.3493, 0.1088], ["S", "2a", 0, 0.393, 0.6378], ["S", "2a", 0, 0.5549, 0.3911], ["S", "2a", 0, 0.7, 0.8667], ["S", "2a", 0, 0.8523, 0.1006], ["S", "2a", 0, 0.9076, 0.6304]], "relaxed_in": "r²SCAN+rVV10", "starting_structure": "a guess, made by putting other elements into another crystal's structure, and relaxing or resizing it with learned potentials"}, "ground_state": {"method": "r²SCAN+rVV10", "program": "dft", "energy_above_hull_meV_per_atom": 0, "magnetic_order": "none"}, "notes_on_the_results": {"notes": ["The parameters are for atoms at rest. Velocities are for the γ ray of 73 keV. The splitting has the sign of eQVzz, for the ground level's tabulated quadrupole moment Q of +751 mb (Stone, IAEA, INDC(NDS)-0833, 2021). A site's number counts its element's sites in the structure's order.", "By Löwdin's projections in the DFT code, Ir1's d orbitals hold 7.74 electrons, and dxy + dx²−y² − (dxz + dyz)/2 − dz² is +0.11, with z along the axis of Vzz; Ir2's d orbitals hold 7.74 electrons, and dxy + dx²−y² − (dxz + dyz)/2 − dz² is +0.12, with z along the axis of Vzz. These counts move charge from anions to cations, so they compare only between sites with like neighbours, and to about 0.03 electron. A positive imbalance makes Vzz more positive, but uneven p orbitals, which aren't counted, often outweigh it.", "The isomer shift is against Ir metal, from the density at the nucleus by a straight line that is fitted to the measured shifts of 7 sites. So few sites make the known error itself unsure, and five of them are complex ions, which we calculated in salts of our own choice.", "The remaining notes are on the crystal's structure and ground state.", "At its size, the gap in r²SCAN+rVV10 is typically 20 to 40% too narrow, by our tests, and can be under half the real one."]}, "run_times": {"this_property": ["r²SCAN+rVV10 single point with electric field gradients (24 atoms, 96 k-points): 2.8 min on 4 vCPUs (Intel Xeon).", "r²SCAN+rVV10 single point (24 atoms, 96 k-points): 27 s on 16 vCPUs (AMD EPYC).", "Together these used 18 vCPU-minutes."]}}